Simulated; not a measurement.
{"formula": "CuHg2GaS4", "space_group": "I-4", "property": "point defect", "of": {"defect": "Cu on Ga's site"}, "method": {"name": "HSE06 supercell at one k-point, with the atoms held where r²SCAN left them after a search in PBEsol, and corrected for its size", "program": "VASP 6.6.1, with our DFT code for the band gap and the permittivities, our DFT code for the step to the valence-band top, and pydefect 0.10.1 for the correction", "known_error": "This sort of defect wasn't checked systematically, but donors' levels deeper than 0.1 eV were 0.3 eV from measured ones on average, and anion vacancies' 0.5 eV. Any check of this hybrid's levels against measurement, here or in the notes, used r²SCAN's step from the supercell's highest filled level to the valence-band top. None was repeated with the hybrid's own step, which is used here. That step is calculated in our DFT code, and is taken to be the same in VASP."}, "notes": ["Charges from +2 to −4 were calculated, in a supercell of 48 atoms whose images lie 10.5 Å apart. There, at one mean-value k-point, away from Γ, VASP relaxed 21 defect structures with PBEsol, and then, with r²SCAN, the best at each charge that the defect held. A relaxation stops, often at its first step in the second functional, once it is predicted to gain under 4 meV more in the first or 8 meV in the second, and that gain is counted. One that runs out of steps may have up to 50 meV left. The size correction (after Kumagai and Oba) uses a static permittivity of 16 to 21 by axis, from our DFT code's perturbation theory with r²SCAN. That functional gives this crystal a direct gap of only 0.18 eV, so the permittivity is a rough one, from a coarse k-mesh that avoids the points of high symmetry.", "Each charge's spin was chosen in PBEsol, at a k-point that splits degenerate levels, so a higher one may be the true one. Only the nearest neighbours are listed, so longer bonds may be left out.", "The remaining notes are on the crystal's structure and ground state.", "r²SCAN puts Cu's and Ag's filled d levels too high, so such a compound's gap is typically 0.6 to 1.1 eV too narrow, and can close."], "caution": "Some of these results are doubtful; see the notes after them.", "structure": {"cell": {"a": 5.661, "c": 10.972}, "sites": [["Cu", "2a", 0, 0, 0], ["Hg", "2b", 0, 0, 0.5], ["Hg", "2c", 0, 0.5, 0.25], ["Ga", "2d", 0, 0.5, 0.75], ["S", "8g", 0.2075, 0.2506, 0.8758]], "relaxed_in": "r²SCAN", "starting_structure": "a calculated one from the Alexandria database"}, "values": {"host_band_gap_eV": 0.98, "stable_charges": null, "transition_levels": [{"charges": "0/-1", "above_valence_band_eV": null, "below_conduction_band_eV": null}, {"charges": "-1/-2", "above_valence_band_eV": 0.82, "below_conduction_band_eV": 0.16}]}, "ground_state": {"method": "r²SCAN", "program": "our DFT code", "energy_above_hull_meV_per_atom": 17, "magnetic_order": "none"}, "notes_on_the_results": {"notes": ["VASP then ran HSE06 on five of the defect's structures and on the perfect cell, with the atoms held. Those are the states that were stable in r²SCAN or might become so, and the hybrid hasn't tested any other charge. The valence-band top is the perfect cell's highest level, moved by HSE06's own step from its k-point to the true top, and the gap of 1.0 eV is HSE06's by our DFT code. These values leave out spin–orbit coupling, which narrows the ground state's gap by 0.04 eV. The step from the perfect cell's highest filled level to the valence-band top is 0.14 eV, by two HSE06 runs in our DFT code on r²SCAN's structures: the perfect supercell at its one k-point, and the crystal's own cell on a k-mesh. Having only one k-point shifts that level, usually downwards through the exact exchange, and counting the step from it cancels that error.", "A carrier that is widely spread in r²SCAN isn't shown to be localised in the hybrid. In so small a cell its exchange with itself and the size correction then make its level too deep, so that isn't settled. In our tests such acceptors came out 0.15 to 0.35 eV deeper than measured.", "The level (0/−1) isn't settled, and came out 0.31 eV above the valence-band top and 0.67 eV below the conduction-band bottom. (−1/−2) lies 0.82 eV above the valence-band top and 0.16 eV below the conduction-band bottom. It isn't known whether the defect can turn positive.", "Counting from the valence-band top, the study from r²SCAN's energies, in the same gap, has (+2/0) at 0.02 eV; (0/−1) at 0.12 eV. Not all of that study's levels are settled.", "At a charge of −2, it has 4 S at 2.27 Å, where Ga had 4 S at 2.30 Å. At a charge of −1, with one unpaired electron and 33% of the atoms' spin on one Cu, it has 4 S at 2.27 Å, where Ga had 4 S at 2.30 Å. At a charge of 0, with two unpaired electrons and 42% of the atoms' spin on two Cu and two S, it has 4 S at 2.27 Å, where Ga had 4 S at 2.30 Å.", "At a charge of +1, HSE06 leaves a force of 0.7 eV/Å, net of any in the perfect cell, on an atom of a localised state that misses being stable by 0.41 eV, so that state might gain up to some tenths of an eV by relaxing.", "Where Cu has a partly filled d or f shell, its levels are less sure, since its structures and spins are r²SCAN's, and a hybrid too can misplace such a shell. That near the conduction-band bottom, and at so high a charge, (−1/−2) may not lie in the gap at all, given the error of the correction for the cell's size.", "With two or more holes, this defect may have a lower structure than the search found, since the atoms around it can then bond or move in more ways than were tried. So the values that this is likeliest to change aren't given, and the others are for the structures that were found."]}, "run_times": {"this_property": ["Our DFT code, r²SCAN single point (8 atoms, 4×4×4 k-mesh): 7 s on 4 vCPUs (AMD EPYC).", "Our DFT code, HSE06 single point, 2 runs (8 atoms, 5×5×5 k-mesh): 52 to 75 s each on 16 vCPUs (AMD EPYC).", "Our DFT code, HSE06 single point with band energies (8 atoms, 5×5×5 k-mesh, bands at 3 k-points): 89 s on 16 vCPUs (AMD EPYC).", "Our DFT code, r²SCAN single point with band energies (8 atoms, 5×5×5 k-mesh, bands at 4 k-points): 8 s on 4 vCPUs (AMD EPYC).", "Our DFT code, r²SCAN DFPT permittivity and Born charges with their ground state (8 atoms, 4×4×4 k-mesh): 1.9 min on 16 vCPUs (AMD EPYC).", "Our DFT code, r²SCAN DFPT Γ-point phonons with their ground state (8 atoms, 4×4×4 k-mesh): 7.2 min on 16 vCPUs (AMD EPYC).", "pydefect, finite-size charge corrections, 25 runs: 2 to 3 s each on 4 vCPUs (Intel Xeon), summing to 52 s.", "Our DFT code, HSE06 single point of the perfect supercell for the step to the valence-band top (48 atoms, 1 k-point): 37 s on 16 vCPUs (Intel Xeon).", "Our DFT code, HSE06 single point with band edges for the step to the valence-band top (8 atoms, 125 k-points): 40 s on 16 vCPUs (Intel Xeon).", "Its runs, timed or not, include those on the perfect crystal, and the semilocal search for the defect's structures."]}}